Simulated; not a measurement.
{"formula": "LaRhAuSi2", "space_group": "I-4m2", "property": "Bader charges", "method": {"name": "r²SCAN, with Bader's analysis of the density", "program": "our DFT code", "known_error": "In our tests on over 100 crystals, our DFT code's and VASP's mean charges of an element differed by 0.01 e in the median, and by about 0.3 e at most, in perchlorates, where our DFT code's match a calculation with all the electrons."}, "notes": ["A Bader charge is not an oxidation state: in a salt it's usually smaller, and in an alloy it also counts how the atoms share the space.", "Our own script averages the atoms' charges, and gives any maximum of the density on a bond between two like atoms of a non-metal or metalloid to those atoms.", "Electrons between the atoms, as in an electride, count as an atom's unless the density has a maximum there.", "The values leave out spin–orbit coupling."], "values": {"mean_charges_e": {"La": 1.58, "Rh": -0.76, "Au": -1.02, "Si": 0.1}, "mean_basin_volumes_Å3": {"La": 20.5, "Rh": 19.3, "Au": 21.5, "Si": 15.6}}, "structure": {"cell": {"a": 4.276, "c": 10.11}, "sites": [["La", "2a", 0, 0, 0], ["Rh", "2c", 0, 0.5, 0.25], ["Au", "2d", 0, 0.5, 0.75], ["Si", "4e", 0, 0, 0.3798]], "relaxed_in": "r²SCAN", "starting_structure": "a calculated one from the Open Quantum Materials Database"}, "ground_state": {"method": "r²SCAN", "program": "our DFT code", "energy_above_hull_meV_per_atom": 99, "magnetic_order": "none"}, "run_times": {"this_property": ["Our DFT code, r²SCAN single point with Bader charges (5 atoms, 972 k-points): 19 s on 4 vCPUs (AMD EPYC)."]}}